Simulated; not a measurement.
{"formula": "Mg(BF4)2", "space_group": "C2/m", "property": "relaxed structure and formation energy", "method": {"name": "r²SCAN+rVV10", "program": "dft", "known_error": "On layered crystals in our tests, it missed measured formation enthalpies by 0.08 eV per atom and volumes by 1.9% on average; but in 131 F-rich crystals, r²SCAN+rVV10, mostly without a U, made every volume smaller than the measured one, by 6% on average. Its competing phases and elements may have used any of our builds. Put on one zero, their energies agreed within 0.13 meV per atom in nine of ten, but about one magnetic run in fifty ended in another state."}, "notes": ["The hull is built from a list of measured and predicted phases of these elements, in the same method. Most of those were relaxed by a learned potential and then loosely by DFT, which in a few left the potential's cell as it was.", "A label such as F1 counts that element's sites, in the structure's order.", "The formation energy is relative to hcp Mg, α-rhombohedral B and F₂ molecules.", "The gap of a halide in r²SCAN+rVV10 is typically 25 to 35% too narrow, by our tests."], "caution": "Some of these results are doubtful; see the notes after them.", "structure": {"cell": {"a": 8.75, "b": 5.094, "c": 5.433, "beta": 89.83}, "sites": [["Mg", "2a", 0, 0, 0], ["B", "4i", 0.3407, 0, 0.2979], ["F", "4i", 0.2017, 0, 0.1639], ["F", "4i", 0.3171, 0, 0.543], ["F", "8j", 0.0748, 0.2758, 0.777]], "relaxed_in": "r²SCAN+rVV10", "before_relaxation": {"source": "a calculated one, made by putting other elements into a structure from the Materials Project or the Crystallography Open Database and relaxing it with the learned potential PET-OMat", "space_group": "C2/m", "cell": {"a": 8.865, "b": 5.204, "c": 6.095, "beta": 91.09}, "sites": [["Mg", "2a", 0, 0, 0], ["B", "4i", 0.3432, 0, 0.2737], ["F", "4i", 0.1993, 0, 0.1597], ["F", "4i", 0.3284, 0, 0.4944], ["F", "8j", 0.0762, 0.2771, 0.8008]]}}, "values": {"formation_energy_eV_per_atom": -3.317, "energy_above_hull_meV_per_atom": 0, "cohesive_energy_eV_per_atom": 5.27, "band_gap_eV": 9.23, "gap_is_direct": false, "least_direct_gap_eV": 9.35, "density_g_per_cm3": 2.71, "volume_Å3_per_atom": 11.01, "magnetic_order": "none", "dimensions_of_bonding": 2, "is_polar": false, "nearest_neighbours_Å": {"B–F": 1.35, "Mg–F": 1.97}, "neighbours": {"Mg": "6 F (4 at 1.97 and 2 at 1.98 Å) [MgF₆ octahedron]", "B": "4 F (1 at 1.35 and 3 at 1.42 Å)", "F1": "1 B at 1.42 Å and 1 Mg at 1.98 Å", "F2": "1 B at 1.35 Å", "F3": "1 B at 1.42 Å and 1 Mg at 1.97 Å"}, "lowest_mixture_of_other_formulas": [{"formula": "Mg(BF4)F", "space_group": "C2/c", "share_of_atoms": 0.636, "formation_energy_eV_per_atom": -3.419, "structure_is_from": "Alexandria"}, {"formula": "BF3", "space_group": "P2_1/c", "share_of_atoms": 0.364, "formation_energy_eV_per_atom": -3.015, "structure_is_from": "the Materials Project"}], "energy_above_that_mixture_meV_per_atom": -45}, "notes_on_the_results": {"notes": ["DFT reaches this structure both by itself and after a learned potential has taken the relaxation's first steps. No distortion of lower symmetry was looked for, except any that an order of spins or orbitals brings, so the crystal may be unstable against one.", "Through its 6 F, Mg shares corners with 6 B. Through its 4 F, B shares corners with 3 Mg.", "The strongest bonds, judged by their lengths, form layers, and the shortest contact between those is F–F at 2.83 Å.", "Another structure of this formula, one built by analogy with a form of BaB₂F₈, in space group P-3m1, is level with the crystal, and has nearly the same volume.", "No moments survive from a start with parallel spins.", "The band gap is indirect, from the zone-boundary point k = (0, 0, 0.5) to Γ. The least direct gap lies at Γ. Here k is in the reciprocal axes of the conventional cell."]}, "run_times": {"relaxation_and_ground_state": ["r²SCAN+rVV10 single point, 2 runs (11 atoms, spin-polarised): 10 s (72 k-points) and 11 s (60 k-points) on 4 vCPUs (AMD EPYC).", "r²SCAN+rVV10 relaxation, 2 runs (11 atoms): 10 s (72 k-points, 9 steps) and 10 s (300 k-points, 2 steps) on 16 vCPUs (AMD EPYC).", "r²SCAN+rVV10 relaxation, 2 runs (11 atoms, 48 k-points): 6 s (3 steps) and 13 s (8 steps) on 4 vCPUs (AMD EPYC).", "r²SCAN+rVV10 single point with band energies (11 atoms, 72 k-points, bands at 141 k-points): 9 s on 16 vCPUs (AMD EPYC).", "r²SCAN+rVV10 single point with band energies (11 atoms, 72 k-points, bands at 36 k-points): 7 s on 4 vCPUs (AMD EPYC).", "Together these used 11 vCPU-minutes."]}}